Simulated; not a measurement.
{"formula": "Ti2Rh6B", "space_group": "Fm-3m", "property": "shifts of the vibrations at Γ with pressure", "method": {"name": "harmonic modes at Γ, from force constants by perturbation theory in r²SCAN, in cells with 2% less and more volume, with the shape and atoms relaxed", "program": "The DFT code, with our own scripts for the modes and their slopes", "known_error": "In our only test on a metal, Sb, the slope was nearly twice the measured one, while in 14 insulators without moments, half of 62 measured slopes, all under 10 cm⁻¹ per GPa, were met within 0.4."}, "notes": ["A Grüneisen parameter is −d ln ν/d ln V, and a slope is that times the frequency over the bulk modulus, both at zero pressure and 0 K.", "In our tests, two codes' Grüneisen parameters differed by up to 0.15 for lines above 170 cm⁻¹, and mostly by up to 0.4 for those from 90 to 150, and none under 90 was compared. For a line near 90 cm⁻¹ that pressure softens fast, they were −5.9 and −4.4.", "In our tests on 20 non-magnetic metals in r²SCAN, 1.5 times the k-points along each axis changed the highest line's Grüneisen parameter by 3% or less in 18, and by 10 and 14% in the other two.", "The k-points can move a metal's low modes far: in our tests a denser mesh raised one by half in one metal, and made a large imaginary one real in another."], "caution": "Some of these results are doubtful; see the notes after them.", "values": {"highest_mode_slope_cm-1_per_GPa": 4.2, "highest_mode_gruneisen_parameter": 1.57, "least_gruneisen_parameter_of_modes_from_50_cm-1": 1.57, "modes": [{"frequency_cm-1": 91, "symmetry": "T1g", "allowed_in": "neither Raman nor infrared", "gruneisen_parameter": 1.8, "slope_cm-1_per_GPa": 0.6, "kinetic_energy_and_motion": "Rh 100%; turns Rh₆B groups"}, {"frequency_cm-1": 143, "symmetry": "T2g", "allowed_in": "Raman", "gruneisen_parameter": 2.8, "slope_cm-1_per_GPa": 1.6, "kinetic_energy_and_motion": "Ti 88%"}, {"frequency_cm-1": 157, "symmetry": "T2u", "allowed_in": "neither Raman nor infrared", "gruneisen_parameter": 2.2, "slope_cm-1_per_GPa": 1.4, "kinetic_energy_and_motion": "Rh 100%; bends Rh₆B groups"}, {"frequency_cm-1": 164, "symmetry": "T1u", "allowed_in": "infrared", "gruneisen_parameter": 3.8, "slope_cm-1_per_GPa": 2.5, "kinetic_energy_and_motion": "Ti 87%"}, {"frequency_cm-1": 194, "symmetry": "T2g", "allowed_in": "Raman", "gruneisen_parameter": 3.23, "slope_cm-1_per_GPa": 2.5, "kinetic_energy_and_motion": "Rh 88%; bends Rh₆B groups"}, {"frequency_cm-1": 220, "symmetry": "Eg", "allowed_in": "Raman", "gruneisen_parameter": 1.76, "slope_cm-1_per_GPa": 1.5, "kinetic_energy_and_motion": "Rh 100%; stretches Rh–B antisymmetrically"}, {"frequency_cm-1": 225, "symmetry": "T1u", "allowed_in": "infrared", "gruneisen_parameter": 1.92, "slope_cm-1_per_GPa": 1.7, "kinetic_energy_and_motion": "Rh 95%; bends Rh₆B groups"}, {"frequency_cm-1": 308, "symmetry": "A1g", "allowed_in": "Raman", "gruneisen_parameter": 2.04, "slope_cm-1_per_GPa": 2.5, "kinetic_energy_and_motion": "Rh 100%; stretches Rh–B symmetrically"}, {"frequency_cm-1": 664, "symmetry": "T1u", "allowed_in": "infrared", "gruneisen_parameter": 1.57, "slope_cm-1_per_GPa": 4.2, "kinetic_energy_and_motion": "B 93%; stretches Rh–B antisymmetrically"}], "bulk_modulus_GPa": 251}, "structure": {"cell": {"a": 7.835}, "sites": [["Ti", "8c", 0.25, 0.25, 0.25], ["Rh", "24e", 0.2582, 0, 0], ["B", "4a", 0, 0, 0]], "relaxed_in": "r²SCAN", "starting_structure": "a calculated one from the Materials Project"}, "ground_state": {"method": "r²SCAN", "program": "dft", "energy_above_hull_meV_per_atom": 0, "magnetic_order": "none"}, "notes_on_the_results": {"notes": ["If it's really a metal, free electrons largely hide the infrared lines.", "A separate calculation of its harmonic spectrum, by frozen waves, found no imaginary mode at its own wavevectors."]}, "run_times": {"this_property": ["r²SCAN relaxation in a fixed cell, 3 runs (9 atoms, 9×9×9 k-mesh): from 11 s (1 step) to 17 s (3 steps) on 4 vCPUs (AMD EPYC), summing to 45 s.", "r²SCAN DFPT Γ-point phonons with their ground state, 3 runs (9 atoms, 9×9×9 k-mesh): 6.1 to 6.6 min each on 16 vCPUs (AMD EPYC), summing to 19 min.", "Together these used 5.2 vCPU-hours."]}}